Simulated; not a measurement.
{"formula": "V5Mn", "space_group": "C2/m", "property": "electric field gradients and quadrupole couplings", "method": {"name": "r²SCAN", "program": "dft", "known_error": "In our tests on 74 crystals, none a known magnet or with a U, 83 quadrupole couplings lay typically 10% from the measured ones, but small ones can be far off, and in four salts with nearly degenerate d orbitals Fe's Mössbauer splittings were mostly 1.6 to 3 times too large."}, "notes": ["The gradients are for atoms at rest. Vzz is the tensor's principal value of largest size. A coupling is the size of eQVzz/h, for the isotope's tabulated quadrupole moment Q (Stone, IAEA, INDC(NDS)-0833, 2021). A site's number counts its element's sites in the structure's order.", "The gradients are those of the magnetic state, whose order, uneven filling of the orbitals or slight distortion can give a site a gradient or an asymmetry that the structure's symmetry forbids. Where it makes a site's atoms differ, the largest is given. An NQR line leaves out the hyperfine field of that order, which would split it."], "caution": "Some of these results are doubtful; see the notes after them.", "values": {"sites": {"V1": {"Vzz_1e21_V_per_m2": 0.89, "asymmetry": 0.84, "Vzz_axis": "at 48° to its shortest bond (to V)", "isotope": "51V", "quadrupole_coupling_size_MHz": 1.12, "highest_NQR_line_MHz": 0.223}, "V2": {"Vzz_1e21_V_per_m2": -0.43, "asymmetry": 0.03, "Vzz_axis": "at 45° to its shortest bond (to Mn)", "isotope": "51V", "quadrupole_coupling_size_MHz": 0.545, "highest_NQR_line_MHz": 0.117}, "V3": {"Vzz_1e21_V_per_m2": 1.03, "asymmetry": 0.15, "Vzz_axis": "at 37° to its shortest bond (to V)", "isotope": "51V", "quadrupole_coupling_size_MHz": 1.3, "highest_NQR_line_MHz": 0.277}, "Mn": {"Vzz_1e21_V_per_m2": 1.91, "asymmetry": 0.8, "isotope": "55Mn", "quadrupole_coupling_size_MHz": 15.3, "highest_NQR_line_MHz": 4.17}}}, "structure": {"cell": {"a": 9.44, "b": 2.93, "c": 5.915, "beta": 110.48}, "sites": [["V", "2a", 0, 0, 0], ["V", "4i", 0.3371, 0, 0.1761], ["V", "4i", 0.3371, 0, 0.6649], ["Mn", "2c", 0, 0, 0.5]], "relaxed_in": "r²SCAN", "starting_structure": "a calculated one from the Alexandria database"}, "ground_state": {"method": "r²SCAN", "program": "dft", "energy_above_hull_meV_per_atom": 15, "magnetic_order": "antiferromagnetic", "kind_of_order_is_decided_in_this_method": false}, "notes_on_the_results": {"notes": ["By Löwdin's projections, V1's d orbitals hold 4.07 electrons, and dxy + dx²−y² − (dxz + dyz)/2 − dz² is −0.04, with z along the axis of Vzz; V2's d orbitals hold 4.01 electrons, and dxy + dx²−y² − (dxz + dyz)/2 − dz² is 0.00, with z along the axis of Vzz; V3's d orbitals hold 4.04 electrons, and dxy + dx²−y² − (dxz + dyz)/2 − dz² is −0.10, with z along the axis of Vzz. These counts move charge from anions to cations, so they compare only between sites with like neighbours, and to about 0.03 electron. A positive imbalance makes Vzz more positive, but uneven p orbitals, which aren't counted, often outweigh it.", "At Mn, a coarser mesh of k-points may change the gradient by up to a quarter, or by 0.04 × 10²¹ V/m² where it is small.", "Where the asymmetry is near 1, Vzz's sign and axis say little.", "The remaining notes are on the crystal's structure and ground state.", "The magnetic order is undecided, since the lowest states are too close to rank with confidence. Only some starts reach its moments, and DFT often gives such a metal moments that the real one lacks, so this one's may not be real."]}, "run_times": {"this_property": ["r²SCAN single point with electric field gradients, 2 runs (12 atoms, spin-polarised): 44 s (576 k-points) and 95 s (1,470 k-points) on 16 vCPUs (AMD EPYC).", "r²SCAN single point (12 atoms, 576 k-points, spin-polarised): 59 s on 16 vCPUs (AMD EPYC).", "Together these used 53 vCPU-minutes."]}}